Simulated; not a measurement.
{"formula": "FeScIn2O6", "space_group": "R3", "property": "piezoelectric response", "method": {"name": "r²SCAN+U (U = 2.5 eV on Fe), from the Berry phases and stresses of strained cells, the Born charges and the vibrations at Γ, at 0 K, with those charges from Berry phases, and with the electronic permittivity in HSE06, in its magnetic order and averaged over that order's domains", "program": "dft", "known_error": "In our tests of r²SCAN on three crystals like wurtzite, d₃₃ was 2 to 20% from the measured one, and a soft crystal's coefficients, or those whose electrons' and atoms' parts largely cancel, can be much further off; none of those tests was on a magnet."}, "notes": ["Perturbation theory here doesn't take r²SCAN with spin, so the electronic permittivity, on which k² and g rest in part, is HSE06's. In our tests HSE06's electronic permittivity was 5% below the measured one in MnO, and 7 to 25% below PBEsol+U's in four oxides.", "The coefficients are the independent ones of one structural domain, in Voigt's notation, with x along a and y in the plane of a and b. e is for a held strain, and d for a free crystal. Both change sign in the inverted crystal.", "The remaining notes are on the crystal's structure and ground state.", "In our tests on oxides, the gap in r²SCAN with a U missed measured ones by 0.5 eV on average, and was about as often too wide as too narrow.", "r²SCAN+U can choose the wrong magnetic order, or give one to a crystal that really has none."], "values": {"largest_longitudinal_e_C_per_m2": 1.16, "largest_longitudinal_d_pC_per_N": 5.6, "largest_shear_d_pC_per_N": 5.9, "size_of_hydrostatic_d_pC_per_N": 3.8, "largest_longitudinal_g_mV_m_per_N": 33.3, "largest_thickness_coupling_k2_percent": 3.3, "largest_shear_thickness_coupling_k2_percent": 1.7, "largest_clamped_film_e31f_C_per_m2": 0.33, "largest_harvesting_figure_GPa": 0.68, "e_C_per_m2": {"e11": -0.09, "e14": -0.02, "e15": -0.37, "e22": -0.12, "e31": -0.26, "e33": -1.16}, "d_pC_per_N": {"d11": -0.4, "d14": -0.1, "d15": -5.1, "d22": -1.1, "d31": 0.9, "d33": -5.6}, "elastic_constants_GPa": {"C11": 319, "C12": 161, "C13": 122, "C33": 247, "C44": 75.8, "C14": 9.2, "C15": 5.2}}, "structure": {"cell": {"a": 5.354, "c": 14.276}, "sites": [["Fe", "3a", 0, 0, 0], ["Sc", "3a", 0, 0, 0.4984], ["In", "3a", 0, 0, 0.2136], ["In", "3a", 0, 0, 0.7123], ["O", "9b", 0.0159, 0.3768, 0.2695], ["O", "9b", 0.0183, 0.7146, 0.1005]], "relaxed_in": "r²SCAN+U (U = 2.5 eV on Fe)", "starting_structure": "a calculated one from the Alexandria database"}, "ground_state": {"method": "r²SCAN+U", "program": "dft", "energy_above_hull_meV_per_atom": 55, "magnetic_order": "antiferromagnetic"}, "notes_on_the_results": {"notes": ["The longitudinal e is largest in size along c, at −1.16 C/m². Of that, −0.08 comes from the electrons with the atoms held, and −1.08 from the atoms' shifts, to which the vibration at 198 cm⁻¹ (43% In, 25% Fe, 16% Sc and 15% O, by kinetic energy) gives −0.59.", "A plate's most nearly longitudinal thickness vibration has a coupling k² of up to 3.3%, with the plate's normal along c. Along it, the static permittivity with the cell held is 18.2, and the stiffness against stretching is 247 GPa. A shear thickness vibration's k² is up to 1.7%, with the normal along (x, y, z) = (0.66, 0.46, 0.59). Its motion is along (x, y, z) = (−0.39, −0.35, 0.85), with an e of 0.44 C/m² in size and a stiffness at zero field of 76.0 GPa. The static permittivity along that normal is 16.4.", "In a film that its substrate holds in the plane, the transverse coefficient e₃₁,f, which is the charge on its faces for a stretch in the plane, is up to 0.33 C/m² in size, with the film's normal along (x, y, z) = (−0.17, −0.17, 0.97). With that normal, e₃₁,f is +0.33 C/m² for a stretch along (x, y, z) = (−0.61, 0.79, 0.03), against +0.24 for one across that. Of the +0.33, +0.05 comes from the electrons with the atoms held, and +0.28 from the atoms' shifts, to which the vibration at 198 cm⁻¹ (43% In, 25% Fe, 16% Sc and 15% O, by kinetic energy) gives +0.32. The harvesting figure e₃₁,f²/ε is up to 0.68 GPa, with the normal along (x, y, z) = (−0.14, 0.83, 0.54), where e₃₁,f is 0.31 C/m² in size and the film's relative permittivity is 16.5.", "In size, the largest longitudinal d is 5.6 pC/N, along c. The largest voltage coefficient g of a plate with electrodes on its faces, which is d over the free crystal's permittivity, both along its normal, is 33.3 mV m/N, along c. The largest shear coefficient of any cut is 5.9 pC/N in size, with the field along (x, y, z) = (0.71, 0.53, 0.47), and the shear in a plane that contains the field. The hydrostatic coefficient, which is the polarisation that an equal pressure on all sides gives, is 3.8 pC/N in size. For a field along the polar axis, in whichever sense gives the larger result, the least of the three principal strain coefficients is −0.9 pC/N.", "For comparison, the crystal was relaxed again and calculated wholly in PBEsol, with a U of 3.5 eV on Fe. Its volume there is 0.5% smaller. Its gap on the k-mesh is then 2.19 eV. That gives a largest longitudinal e of 1.20 C/m² and d of 6.2 pC/N. That relaxation, and any run in PBEsol with phonons or Berry phases, count in this record's times, but not in its values."]}, "run_times": {"this_property": ["r²SCAN+U finite-difference Γ-point phonons with their ground state (20 atoms, 75 k-points, spin-polarised): 14 min on 16 vCPUs (Intel Xeon).", "r²SCAN+U single point with Berry-phase polarisation, 74 runs (20 atoms, spin-polarised): from 12 s (75 k-points) to 65 s (120 k-points) on 16 vCPUs, summing to 36 min.", "HSE06 single point (20 atoms, 18 k-points, spin-polarised): 25 s on 16 vCPUs (AMD EPYC).", "HSE06 DFPT permittivity and Born charges with their ground state (20 atoms, 18 k-points, further k-points of its own for the field's response, spin-polarised): 3.3 min on 32 vCPUs (AMD EPYC).", "PBEsol+U single point (20 atoms, 48 k-points, spin-polarised): 24 s on 4 vCPUs (AMD EPYC).", "PBEsol+U single point (20 atoms, 168 k-points, spin-polarised): 27 s on 16 vCPUs (AMD EPYC).", "PBEsol+U relaxation (20 atoms, 48 k-points, spin-polarised, 5 steps): 17 s on 16 vCPUs (AMD EPYC).", "PBEsol+U single point with band energies, 3 runs (20 atoms, 168 k-points, spin-polarised): from 25 s (bands at 15 k-points) to 42 s (bands at 133 k-points) on 16 vCPUs (AMD EPYC), summing to 96 s.", "PBEsol+U DFPT Γ-point phonons, permittivity and Born charges with their ground state (20 atoms, 75 k-points, further k-points of its own for the field's response, spin-polarised): 3.1 min on 16 vCPUs (AMD EPYC).", "PBEsol+U single point with Berry-phase polarisation, 13 runs (20 atoms, 75 k-points, spin-polarised): 9 to 16 s each on 16 vCPUs, summing to 2.6 min.", "Together these used 17 vCPU-hours."]}}